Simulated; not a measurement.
{"formula": "ScMgNi", "space_group": "I4mm", "property": "electric field gradients and quadrupole couplings", "method": {"name": "r²SCAN", "program": "our DFT code", "known_error": "In our tests on 74 crystals, 83 quadrupole couplings of various elements lay typically 10% from the measured ones, and within 25% four times in five, though small ones can be far off."}, "notes": ["The gradients are for atoms at rest. Vzz is the tensor's principal value of largest size. A coupling is the size of eQVzz/h, for the isotope's tabulated quadrupole moment Q (Stone, IAEA, INDC(NDS)-0833, 2021).", "The gradient at Ni is less sure than the known error says. In our repeats of gradients over 0.3 × 10²¹ V/m² that passed our other checks, our DFT code's and VASP's sizes differed by over a quarter at 17 of 48 sites of Ni and 12 of 44 of Ir, against 4% of all others."], "caution": "Some of these results are doubtful; see the notes after them.", "structure": {"cell": {"a": 3.149, "c": 10.82}, "sites": [["Sc", "2a", 0, 0, 0], ["Mg", "2a", 0, 0, 0.2744], ["Ni", "2a", 0, 0, 0.6298]], "relaxed_in": "r²SCAN", "starting_structure": "a calculated one from the Alexandria database"}, "values": {"sites": {"Sc": {"Vzz_1e21_V_per_m2": 1.47, "asymmetry": 0.0, "Vzz_axis": "along c", "isotope": "45Sc", "quadrupole_coupling_size_MHz": 7.82, "highest_NQR_line_MHz": 1.68}, "Mg": {"Vzz_1e21_V_per_m2": -0.12, "asymmetry": 0.0, "isotope": "25Mg", "quadrupole_coupling_size_MHz": 0.573, "highest_NQR_line_MHz": 0.172}, "Ni": {"Vzz_1e21_V_per_m2": 0.14, "asymmetry": 0.0, "isotope": "61Ni", "quadrupole_coupling_size_MHz": 0.548, "highest_NQR_line_MHz": 0.274}}}, "ground_state": {"method": "r²SCAN", "program": "our DFT code", "energy_above_hull_meV_per_atom": 92, "magnetic_order": "none"}, "notes_on_the_results": {"notes": ["At Mg and Ni, a coarser mesh of k-points may change the gradient by up to a quarter, or by 0.04 × 10²¹ V/m² where it is small.", "The remaining notes are on the crystal's structure and ground state.", "Another structure of this formula, one from Alexandria in space group Cmcm, lies 86 meV per atom below the crystal."]}, "run_times": {"this_property": ["Our DFT code, r²SCAN single point with electric field gradients (3 atoms, 19,773 k-points): 25 s on 16 vCPUs (Intel Xeon).", "Our DFT code, r²SCAN single point with electric field gradients (3 atoms, 7,776 k-points): 17 s on 4 vCPUs (AMD EPYC).", "Together these used 7.8 vCPU-minutes."]}}